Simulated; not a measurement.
{"formula": "Y3Ru", "space_group": "Pnma", "property": "vacancy", "of": {"defect": "Y vacancy", "site": ["Y", "8d", 0.1748, 0.0657, 0.6707], "charge": 0}, "method": {"name": "r²SCAN supercell, relaxed in a fixed cell", "program": "dft", "known_error": "In 25 pure metals the vacancy's energy was 0.3 eV from the measured one on average and up to 1.1 eV off; no alloy or metallic compound was checked, and of magnetic compounds only two oxides, whose O vacancies were 0.3 and 0.9 eV too high."}, "notes": ["It is in a supercell of 48 atoms that repeats every 9.7 Å.", "In the compound the chemical potential of Y is at most its element's, and wherever it is lower, the vacancy costs less by as much.", "An element's sites are numbered in the order in which the structure lists them."], "caution": "Some of these results are doubtful; see the notes after them.", "values": {"formation_energy_with_its_atom_put_in_its_element_eV": 2.32, "the_same_with_no_atom_moved_eV": 2.82, "element_as": "hcp Y (space group P6_3/mmc, ferromagnetic in r²SCAN, unlike the real metal; the moments lower that metal by about 40 meV per Y atom)", "change_of_net_moment_muB": null}, "structure": {"cell": {"a": 7.318, "b": 9.211, "c": 6.375}, "sites": [["Y", "4c", 0.0459, 0.25, 0.1329], ["Y", "8d", 0.1748, 0.0657, 0.6707], ["Ru", "4c", 0.386, 0.25, 0.9667]], "relaxed_in": "r²SCAN", "starting_structure": "a calculated one from the Materials Project"}, "ground_state": {"method": "r²SCAN", "program": "dft", "energy_above_hull_meV_per_atom": 0, "magnetic_order": "none"}, "notes_on_the_results": {"notes": ["Of the sites that DFT relaxed, the cheapest is Y2.", "Relaxing moves the nearest atoms: 3 Ru by 0.07 to 0.34 Å outwards; 1 Y by 0.22 Å inwards.", "A learned potential (PET-OMat) gave DFT its first guesses, and found no other low minimum by pushing the atoms around this vacancy. From the undistorted crystal, DFT reached the same energy. Also relaxed: Y1, 0.31 eV higher (its largest move is Y's 0.17 Å). That comparison is only on the relaxation's coarser k-points.", "It came out with a moment of 0.5 μB, which isn't settled, since r²SCAN gives false moments to some non-magnetic metals."]}, "run_times": {"this_property": ["The learned potential PET-OMat, relaxations of a supercell with a vacancy (47 atoms, 2 defect positions): 33 s on 16 vCPUs (AMD EPYC).", "r²SCAN relaxation in a fixed cell, 6 runs (18 k-points): from 82 s (47 atoms, 4 steps) to 4.8 min (47 atoms, spin-polarised, 4 steps) on 16 vCPUs (AMD EPYC), summing to 16 min.", "r²SCAN single point, 11 runs: from 48 s (47 atoms, 18 k-points) to 17 min (47 atoms, 120 k-points, spin-polarised) on 16 vCPUs (AMD EPYC), summing to 56 min.", "r²SCAN single point (16 atoms, 54 k-points): 25 s on 4 vCPUs (AMD EPYC).", "Together these used 19 vCPU-hours.", "Its runs, timed or not, include those on the perfect crystal, but not any shared ones behind its element's energy."]}}